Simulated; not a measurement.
{"formula": "Ca2SiB2O7", "space_group": "P-42_1m", "property": "point defect", "of": {"defect": "La on Ca's site"}, "method": {"name": "r²SCAN supercell at one k-point, searched from several starting structures in PBEsol, corrected for its size, and set against HSE06's band edges", "program": "VASP 6.6.1, with our DFT code for the band edges and the permittivity, and pydefect 0.10.1 for the correction"}, "notes": ["Charges from +1 to −3 were calculated, in a supercell of 96 atoms whose images lie 10.0 Å apart. There, at one mean-value k-point, away from Γ, VASP relaxed 20 defect structures with PBEsol, and then, with r²SCAN, the best at each charge that the defect held. A relaxation stops, often at its first step in the second functional, once it is predicted to gain under 4 meV more in the first or 8 meV in the second, and that gain is counted. One that runs out of steps may have up to 50 meV left. The size correction (after Kumagai and Oba) uses a static permittivity of 7.6 to 9.4 by axis.", "Where La has a partly filled d or f shell, its levels are less sure, since r²SCAN misplaces such a shell.", "This La has its usual valence at a charge of +1, so at −1 and −3 the last electrons may be trapped on the host's atoms beside it. Only the nearest neighbours are listed, so longer bonds may be left out. HSE06 often makes so wide a gap too narrow, by a few tenths of an eV or, in the widest, by over 2 eV, so levels may lie further from one edge or both than is given, and one just inside the true gap may be missed. The edges' error also passes into the formation energies of charged states, and of those with a shallow or localised carrier.", "The remaining notes are on the crystal's structure and ground state.", "The gap in r²SCAN is typically 20 to 30% too narrow, by our tests."], "values": {"host_band_gap_eV": 7.72, "stable_charges": [1, -1, -3], "transition_levels": [{"charges": "+1/-1", "above_valence_band_eV": 6.18, "below_conduction_band_eV": 1.54}, {"charges": "-1/-3", "above_valence_band_eV": 6.84, "below_conduction_band_eV": 0.88}], "formation_energy_with_fermi_level_at_valence_band_top_eV": {"+1": -3.3, "0": 3.19, "-1": 9.06, "-2": 16.16, "-3": 22.75}, "formation_energy_with_fermi_level_in_mid_gap_eV": 0.56, "growth_for_these_energies": {"favours_the_defect": "most", "chemical_potentials_from_elements_at_0_K_eV": {"La": -3.47, "Ca": -2.76}, "in_equilibrium_with": ["solid CaSiO₃ from the Materials Project", "solid LaB₆ from the Materials Project", "solid Ca₃La₃(BO₃)₅ from the Materials Project", "solid LaSiBO₅ from the Materials Project"]}, "capture_of_a_carrier": {"charge_before": -1, "captures": "hole", "zero_phonon_line_eV": 5.87, "relaxation_energy_eV": 1.66, "mean_phonon_energy_meV": 78, "huang_rhys_factor": 21.4, "classical_barrier_to_nonradiative_capture_eV": 2.66, "emission_peak_if_radiative_eV": 4.21, "emission_width_at_300_K_eV": 0.89}}, "structure": {"cell": {"a": 7.103, "c": 4.806}, "sites": [["Ca", "4e", 0.1604, 0.6604, 0.4895], ["Si", "2a", 0, 0, 0], ["B", "4e", 0.3671, 0.8671, 0.0381], ["O", "2c", 0, 0.5, 0.8413], ["O", "4e", 0.3559, 0.8559, 0.7513], ["O", "8f", 0.0788, 0.1763, 0.813]], "relaxed_in": "r²SCAN", "starting_structure": "a measured one from the Crystallography Open Database"}, "ground_state": {"method": "r²SCAN", "program": "our DFT code", "energy_above_hull_meV_per_atom": 0, "magnetic_order": "none"}, "notes_on_the_results": {"notes": ["Aligned by the mean electrostatic potential, HSE06's valence-band top lies 0.83 eV below r²SCAN's, and its conduction-band bottom 0.28 eV above r²SCAN's, whose gap is 6.62 eV with the supercell's settings. Unless it is said below, a deep level stays put while those edges move, so its depth changes by that edge's shift.", "The level (+1/−1) takes more than one electron at once (negative U), and there the charge 0 lies 0.31 eV higher. The level (−1/−3) takes more than one electron at once (negative U), and there the charge −2 lies 0.25 eV higher.", "At a charge of +1, it has 8 O at 2.36 to 2.59 Å, where Ca had 8 O at 2.33 to 2.58 Å. At a charge of −1, it has 8 O at 2.34 to 2.67 Å, where Ca had 8 O at 2.33 to 2.58 Å. At a charge of −3, it has 7 O at 2.32 to 2.77 Å, where Ca had 8 O at 2.33 to 2.58 Å (of which 1 O is now 2.94 Å away), and lies 0.5 Å off the site, and 2 O atoms have moved 1.0 Å off their sites.", "At a charge of −1 the defect can capture a hole from the valence-band top, which frees 5.87 eV. The atoms then move, by 2.4 amu^½ Å in mass-weighted distance, and give 1.66 eV to phonons, so the emission peaks at 4.21 eV. Of that relaxation, 0.39 eV is the correction for the cell's size, mostly for the ions' polarisation beyond it. The motion and its forces are only those within the cell. By the forces that set off that motion, the phonons' mean energy is 78 meV, and so the Huang–Rhys factor is 21. That makes the band 0.85 eV wide at half its height in the cold, and 0.89 eV at 300 K. The two states' parabolas cross 2.7 eV up, which is the classical barrier to capture without light. Any error in HSE06's gap passes into these energies. This capture is at the level (0/−1), 5.87 eV above the valence-band top and 1.85 eV below the conduction-band bottom. That isn't among the levels above, since the state at a charge of 0 misses being stable by 0.31 eV where it comes nearest. In that state, with one unpaired electron and 74% of the atoms' spin on one La, one Si and two O, it has 8 O at 2.34 to 2.66 Å, where Ca had 8 O at 2.33 to 2.58 Å. Stiff modes rule the phonons' mean energy, so the Huang–Rhys factor is a lower bound. The hole is taken from its band's edge, though by this method it first traps itself in this crystal, by 1.10 eV, which would lower the zero-phonon line by as much. In our tests in GaN, this method's emission peaks were 0.15 to 0.9 eV too low.", "O₂ is taken as no richer than at 1000 K and 1 bar, and all else is at 0 K. With the Fermi level less than 3.30 eV above the valence-band top, or less than 0.14 eV below the conduction-band bottom, its energy is below zero, so it would form until it had pushed the Fermi level back."], "on_the_method": {"known_error": "Twenty donors' levels were 0.15 eV from measured ones on average, but the seven deeper than 0.1 eV were 0.4 off and the worst 1.4; formation energies were 0.5 eV off for Schottky and Frenkel pairs, nearly all in halides, and a like calculation of neutral oxygen vacancies was 0.8 eV off."}}, "run_times": {"this_property": ["Our DFT code, r²SCAN single point (24 atoms, 48 k-points): 16 s on 4 vCPUs (Intel Xeon).", "Our DFT code, HSE06 single point with band energies (24 atoms, 36 k-points, bands at 1 k-point): 24 s on 16 vCPUs (AMD EPYC).", "Our DFT code, r²SCAN single point with band energies (24 atoms, 108 k-points, bands at 4 k-points): 21 s on 4 vCPUs (Intel Xeon).", "Our DFT code, r²SCAN DFPT Γ-point phonons, permittivity and Born charges with their ground state (24 atoms, 48 k-points, further k-points of its own for the field's response): 52 s on 16 vCPUs (AMD EPYC).", "pydefect, finite-size charge corrections, 22 runs: 1 to 3 s each on 4 vCPUs, summing to 31 s.", "Its runs, timed or not, include those on the perfect crystal, and any on an element, but not those behind its hull of competing phases."]}}